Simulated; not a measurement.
{"material": "amorphous SiO₂/largely crystalline HfO₂ with an oxide layer of 50% Be and 50% Y", "family": "dipole layers between amorphous silica and largely crystalline hafnia", "design": {"dopant": "Be", "codopant": "Y", "share": 50}, "added_cations_1e14_per_cm2": {"Be": 3.63, "Y": 3.63}, "method": "Learned potentials made this structure. NEP89 quenched the two films, and PET-MAD relaxed them, and then, with every mass set to 25 u, melted the middle of the stack at 5000 K, held it at 3200 K for 4.5 ps, cooled it to 1400 K in 9 ps and then to 100 K, and relaxed it. r²SCAN at 500 eV (PAW, Γ point, dipole correction) then relaxed it for up to 12 steps, towards 0.12 eV/Å. Atoms tagged 0 stayed where the potentials put them, and those tagged 2 moved as one body. The undoped stacks' and crystalline oxides' values were calculated beforehand in the DFT code, with the same PAW files. A threshold shift is the vacuum step of a blank, which is the same stack with a layer of HfO₂, less this stack's.", "check_against_measurements": "This method missed its check: for six elements, differences between mean shifts were 0.32 V off, where 0.25 was allowed and predicting no change gives 0.44. That supports a large change's direction, and not its size. The other quantities are unchecked. No measured shift was compared for Be. Measured with Y alone, in other stacks: −0.14 V for 0.1 nm of its oxide, and −0.22 V for 0.7 nm (Zheng et al., IEEE Transactions on Electron Devices, 2022).", "limits": "There is no silicon channel, gate metal or fixed charge, and the layer was put at the interface by hand. The potentials have no explicit long-range electrostatics. PET-MAD's energies favour large dipoles more than r²SCAN's do, so it probably exaggerates differences between layers. The slab's free faces can set its gap. The melt's height is fixed by an assumed volume for each oxide, which the added thickness mostly repeats.", "note": "This is one small glass. Its step scatters from glass to glass by 0.6 to 1.2 V, depending on the layer, so only the mean of many is a prediction. A state's shares are as the DFT code divides it among the atoms, and another division would give other shares.", "zero_of_the_shifts": "The blank only adds HfO₂ to HfO₂, which should shift nothing, yet its vacuum step lies 0.26 ± 0.05 V from that of the stack with no layer, for an unknown cause. So the zero of these shifts is unsure by about that much, and those from the blank were mostly more negative than the measured ones. This layer's mean shift is negative from the blank and positive from the stack with no layer, so the calculation doesn't show which way it moves a threshold.", "threshold_shift_of_all_cells_V": {"mean": -0.148, "standard_error": 0.07, "cells": 128, "mean_from_the_stack_with_no_layer": 0.117}, "r2SCAN": {"vacuum_step_hafnia_less_silica_eV": -0.745, "slab_gap_eV": 4.186, "highest_filled_state_shares": {"Si": 0.0, "O": 0.95, "Hf": 0.05, "Be": 0.0, "Y": 0.0}, "lowest_empty_state_shares": {"Si": 0.22, "O": 0.53, "Hf": 0.03, "Be": 0.01, "Y": 0.21}, "threshold_shift_V": -0.86, "largest_force_left_eV_per_angstrom": 0.19, "dopants": {"Be": {"effective_coordination_number": 3.18, "oxygen_bond_angstrom": 1.588, "share_of_its_oxygens_on_Si": 0.55, "share_of_its_oxygens_on_Hf": 0.45}, "Y": {"effective_coordination_number": 4.66, "oxygen_bond_angstrom": 2.252, "share_of_its_oxygens_on_Si": 0.79, "share_of_its_oxygens_on_Hf": 0.37}}, "Si_O_Si_bridges": 39, "oxygens_on_one_Si": 18, "O_O_bonds": 0}, "structure_from_the_learned_potentials": {"cell_angstrom": [10.5, 10.5, 29.0], "elements": "Si Si O O Si O O Si O Si Si Si O O O O Si Si O O O O Si O O O O O Si O Si O O O O O Si O Si O Si O O O O O O O O O Si O Si Si Si Si O Si O O O O O Si Si O O O O O O Si O Hf O Hf O O O O O O O O O Hf O Hf Hf O O O O O O Hf Hf O Hf Hf O O O O O O Hf Hf O Hf Hf Hf O O Hf O Hf O O Hf O Hf O O Hf Hf O Hf O O O O O O Hf O O O O Hf O Hf O O Be Y O O O Be O Y Be O O O O Y O Be O Y", "tags": "011000010001101000101101010110100101011010111000000101110001111011010101222121111121211212211212111121122221112122212222222212112221112211221111111111111111111111", "positions_angstrom": [[4.136, 7.156, 6.599], [0.621, 9.078, 15.558], [7.72, 2.842, 11.514], [8.192, 3.64, 8.917], [0.783, 10.255, 6.251], [3.46, 0.611, 9.283], [5.888, 6.121, 8.818], [2.746, 6.598, 11.124], [10.328, 5.417, 8.196], [1.398, 2.364, 6.745], [1.23, 7.497, 6.17], [8.26, 5.876, 12.267], [7.876, 9.557, 10.626], [1.045, 3.868, 6.321], [1.923, 3.584, 9.588], [9.166, 0.664, 9.116], [3.33, 0.616, 7.676], [4.938, 7.411, 9.214], [9.507, 5.914, 13.299], [4.761, 0.127, 7.136], [6.523, 0.879, 16.277], [10.304, 8.951, 11.477], [5.347, 4.935, 7.796], [4.663, 1.895, 14.272], [4.253, 4.158, 8.705], [5.471, 7.584, 13.568], [7.31, 9.97, 7.352], [1.45, 6.647, 10.112], [8.996, 8.375, 10.812], [4.71, 5.647, 6.48], [8.665, 3.635, 10.434], [0.608, 2.029, 8.126], [0.932, 1.259, 5.616], [1.587, 1.26, 10.772], [3.703, 7.352, 8.158], [3.94, 2.612, 10.897], [5.804, 9.42, 7.42], [4.047, 0.258, 11.951], [5.1, 8.47, 14.87], [8.168, 1.87, 6.971], [0.866, 2.373, 9.708], [9.794, 10.191, 6.847], [6.921, 9.877, 13.332], [4.277, 9.806, 14.443], [2.423, 6.907, 12.618], [0.265, 6.257, 5.727], [1.03, 7.616, 7.8], [5.348, 8.243, 6.352], [2.071, 10.156, 7.269], [5.714, 8.797, 8.924], [7.937, 3.423, 7.344], [10.111, 2.925, 10.504], [8.584, 0.428, 7.594], [3.263, 1.152, 10.787], [3.427, 3.895, 10.044], [9.698, 4.686, 14.394], [6.418, 3.913, 7.167], [10.377, 4.962, 6.634], [2.784, 7.264, 5.742], [4.198, 7.543, 10.666], [0.67, 4.827, 14.995], [8.773, 5.157, 10.908], [9.489, 3.278, 13.524], [0.256, 6.779, 8.965], [3.775, 0.652, 13.654], [7.969, 7.42, 11.736], [2.973, 2.084, 7.046], [9.428, 7.527, 9.492], [0.846, 8.879, 5.4], [3.908, 4.78, 14.544], [8.918, 4.305, 6.389], [8.43, 2.221, 12.875], [3.511, 0.373, 23.536], [10.131, 7.37, 22.072], [5.997, 2.121, 21.772], [7.687, 10.255, 14.998], [5.995, 5.62, 21.78], [8.44, 4.865, 15.432], [5.702, 3.47, 15.797], [7.419, 0.521, 19.201], [1.314, 10.225, 16.464], [1.403, 8.772, 14.193], [0.746, 9.119, 21.78], [4.709, 2.04, 17.97], [0.744, 5.621, 21.786], [0.271, 7.108, 18.192], [9.664, 9.765, 14.992], [2.218, 2.121, 23.164], [5.783, 0.266, 18.112], [8.76, 3.869, 23.541], [8.721, 2.126, 21.577], [9.746, 7.513, 19.91], [9.878, 0.414, 19.921], [3.474, 2.128, 21.58], [4.648, 0.352, 19.927], [10.131, 3.87, 22.069], [3.244, 2.154, 19.442], [9.961, 3.677, 19.948], [0.556, 3.859, 18.319], [8.59, 2.205, 19.481], [5.996, 9.12, 21.777], [9.948, 9.186, 17.975], [9.784, 2.121, 17.83], [3.472, 9.118, 21.584], [3.509, 3.87, 23.539], [8.718, 5.62, 21.584], [2.217, 5.619, 23.169], [3.315, 9.112, 19.538], [4.437, 9.238, 17.841], [8.629, 9.19, 19.481], [2.217, 9.119, 23.168], [0.592, 0.54, 18.104], [8.76, 0.373, 23.531], [8.758, 7.37, 23.542], [7.466, 9.119, 23.165], [0.658, 7.601, 16.256], [10.134, 0.371, 22.064], [6.319, 3.869, 23.59], [3.468, 5.62, 21.582], [7.468, 2.121, 23.161], [3.508, 7.37, 23.537], [4.884, 0.371, 22.066], [6.321, 0.372, 23.59], [1.068, 3.869, 23.596], [3.124, 5.634, 19.458], [7.466, 5.619, 23.167], [9.61, 5.471, 17.771], [5.624, 3.929, 17.884], [1.071, 0.371, 23.59], [1.068, 7.372, 23.6], [6.318, 7.371, 23.593], [2.242, 0.995, 13.592], [4.382, 7.363, 15.856], [2.12, 0.24, 19.414], [4.88, 3.87, 22.065], [8.72, 9.116, 21.582], [2.089, 3.874, 19.776], [2.027, 7.586, 19.304], [0.746, 2.122, 21.777], [4.881, 7.368, 22.066], [7.29, 3.428, 18.677], [5.515, 7.39, 17.755], [4.624, 7.363, 19.775], [1.819, 2.257, 17.924], [4.372, 3.383, 14.825], [0.542, 10.331, 12.901], [9.156, 0.914, 12.178], [3.478, 5.163, 10.988], [7.489, 1.783, 14.156], [8.339, 5.365, 16.888], [4.403, 5.598, 17.902], [6.044, 8.825, 11.83], [6.172, 2.042, 15.17], [1.647, 5.549, 17.989], [6.961, 8.575, 18.524], [6.793, 5.826, 17.128], [4.604, 3.878, 19.802], [2.212, 6.337, 14.665], [6.464, 8.742, 15.778], [8.743, 0.37, 10.579], [6.952, 5.264, 12.908], [6.012, 5.571, 14.77]]}, "structure_after_r2SCAN": {"cell_angstrom": [10.5, 10.5, 29.0], "elements": "Si Si O O Si O O Si O Si Si Si O O O O Si Si O O O O Si O O O O O Si O Si O O O O O Si O Si O Si O O O O O O O O O Si O Si Si Si Si O Si O O O O O Si Si O O O O O O Si O Hf O Hf O O O O O O O O O Hf O Hf Hf O O O O O O Hf Hf O Hf Hf O O O O O O Hf Hf O Hf Hf Hf O O Hf O Hf O O Hf O Hf O O Hf Hf O Hf O O O O O O Hf O O O O Hf O Hf O O Be Y O O O Be O Y Be O O O O Y O Be O Y", "tags": "011000010001101000101101010110100101011010111000000101110001111011010101222121111121211212211212111121122221112122212222222212112221112211221111111111111111111111", "positions_angstrom": [[4.136, 7.156, 6.599], [0.369, 9.267, 15.211], [7.625, 3.057, 11.479], [8.192, 3.64, 8.917], [0.783, 10.255, 6.251], [3.46, 0.611, 9.283], [5.888, 6.121, 8.818], [2.716, 6.624, 11.156], [10.328, 5.417, 8.196], [1.398, 2.364, 6.745], [1.23, 7.497, 6.17], [8.39, 5.976, 12.287], [7.812, 9.533, 10.507], [1.045, 3.868, 6.321], [1.887, 3.666, 9.566], [9.166, 0.664, 9.116], [3.33, 0.616, 7.676], [4.938, 7.411, 9.214], [9.583, 5.804, 13.395], [4.761, 0.127, 7.136], [6.284, 1.016, 16.063], [10.278, 9.337, 11.167], [5.347, 4.935, 7.796], [4.539, 2.01, 14.092], [4.253, 4.158, 8.705], [5.259, 7.701, 13.326], [7.31, 9.97, 7.352], [1.428, 6.662, 10.128], [9.034, 8.468, 10.73], [4.71, 5.647, 6.48], [8.664, 3.742, 10.426], [0.608, 2.029, 8.126], [0.932, 1.259, 5.616], [1.545, 1.327, 10.704], [3.703, 7.352, 8.158], [3.9, 2.652, 10.864], [5.804, 9.42, 7.42], [3.945, 0.286, 11.884], [4.801, 8.578, 14.604], [8.168, 1.87, 6.971], [0.832, 2.45, 9.682], [9.794, 10.191, 6.847], [6.64, 10.035, 13.183], [4.002, 9.942, 14.33], [2.332, 6.912, 12.645], [0.265, 6.257, 5.727], [1.03, 7.616, 7.8], [5.348, 8.243, 6.352], [2.071, 10.156, 7.269], [5.714, 8.797, 8.924], [7.937, 3.423, 7.344], [10.083, 2.972, 10.51], [8.584, 0.428, 7.594], [3.209, 1.204, 10.745], [3.397, 3.948, 10.034], [9.479, 4.552, 14.489], [6.418, 3.913, 7.167], [10.377, 4.962, 6.634], [2.784, 7.264, 5.742], [4.159, 7.565, 10.648], [0.334, 4.588, 15.367], [8.882, 5.257, 10.908], [9.4, 3.202, 13.522], [0.256, 6.779, 8.965], [3.622, 0.786, 13.516], [8.237, 7.556, 11.859], [2.973, 2.084, 7.046], [9.425, 7.533, 9.465], [0.846, 8.879, 5.4], [3.595, 4.818, 14.417], [8.918, 4.305, 6.389], [8.256, 2.293, 12.785], [3.119, 0.692, 23.108], [9.739, 7.689, 21.644], [5.605, 2.44, 21.344], [7.435, 10.349, 14.85], [5.602, 5.939, 21.351], [8.109, 4.787, 15.325], [5.508, 3.632, 15.547], [7.062, 0.87, 18.902], [1.108, 10.311, 16.209], [1.18, 9.08, 13.852], [0.354, 9.438, 21.352], [4.383, 2.307, 17.613], [0.351, 5.94, 21.358], [-0.119, 7.419, 17.81], [9.426, 9.992, 14.708], [1.826, 2.44, 22.736], [5.444, 0.475, 17.836], [8.367, 4.188, 23.113], [8.328, 2.445, 21.149], [9.365, 7.862, 19.505], [9.548, 0.717, 19.472], [3.081, 2.447, 21.152], [4.246, 0.625, 19.532], [9.738, 4.19, 21.641], [2.868, 2.432, 19.01], [9.688, 3.952, 19.448], [0.254, 4.16, 17.705], [8.309, 2.538, 19.033], [5.604, 9.439, 21.349], [9.498, 9.465, 17.504], [9.426, 2.372, 17.333], [3.079, 9.438, 21.156], [3.117, 4.189, 23.111], [8.325, 5.938, 21.156], [1.825, 5.938, 22.741], [2.903, 9.403, 19.12], [4.052, 9.486, 17.446], [8.259, 9.54, 19.078], [1.824, 9.438, 22.739], [0.248, 0.824, 17.67], [8.367, 0.692, 23.103], [8.366, 7.689, 23.114], [7.074, 9.438, 22.737], [0.308, 7.762, 15.828], [9.742, 0.69, 21.636], [5.926, 4.188, 23.162], [3.076, 5.938, 21.154], [7.076, 2.44, 22.733], [3.116, 7.688, 23.109], [4.492, 0.69, 21.638], [5.928, 0.691, 23.162], [0.676, 4.188, 23.168], [2.745, 5.948, 19.041], [7.074, 5.938, 22.739], [9.238, 5.8, 17.46], [5.287, 4.187, 17.595], [0.679, 0.69, 23.162], [0.676, 7.691, 23.172], [5.926, 7.69, 23.165], [2.139, 1.299, 13.414], [4.015, 7.483, 15.535], [1.738, 0.545, 19.024], [4.488, 4.189, 21.637], [8.328, 9.436, 21.154], [1.768, 4.176, 19.222], [1.628, 7.87, 18.933], [0.354, 2.441, 21.349], [4.488, 7.687, 21.638], [7.035, 3.818, 18.255], [5.166, 7.667, 17.405], [4.239, 7.668, 19.381], [1.487, 2.493, 17.45], [4.171, 3.453, 14.661], [0.432, 10.691, 12.693], [8.92, 0.997, 12.047], [3.469, 5.199, 11.003], [7.278, 1.876, 14.009], [7.937, 5.501, 16.698], [4.067, 5.856, 17.541], [5.992, 8.907, 11.658], [5.992, 2.183, 14.979], [1.334, 5.906, 17.499], [6.525, 8.97, 18.202], [6.448, 6.098, 16.769], [4.27, 4.152, 19.442], [1.96, 6.284, 14.682], [6.146, 8.815, 15.552], [8.749, 0.323, 10.545], [6.977, 5.491, 12.805], [5.756, 5.693, 14.516]]}, "run_times": ["melt and quench of 2 cells with the learned potential PET-MAD, 64 runs (162 atoms): 2,547 to 5,842 s each on 4 vCPUs (AMD EPYC, Intel Xeon).", "r²SCAN relaxation, 128 runs (162 atoms): 96 to 943 s each on 16 vCPUs (AMD EPYC, Intel Xeon).", "HSE06 single point, 4 runs (162 atoms): 410 to 901 s each on 16 vCPUs (AMD EPYC, Intel Xeon)."]}